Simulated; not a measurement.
{"formula": "TiNi12Zn3", "space_group": "P4/mmm", "property": "orbital make-up of the electronic states", "method": {"name": "r²SCAN, with Löwdin's projections of the states", "program": "our DFT code", "known_error": "In our tests on 61 crystals, our DFT code and VASP agreed within 0.05 eV on a centre and 1 point on a share nine times in ten, but another choice of orbitals often changes a share by 10 to 60% of itself, and typically moves a centre by 0.1 eV, or by 0.3 for an early metal's d and 0.7 for a metal's p."}, "notes": ["Our DFT code projects the states on free atoms' orbitals, made orthogonal by Löwdin's method, and our own script averages over energy, so counts and shares are approximate.", "A shell's centre is the mean energy of the middle 80% of its filled states, over all its element's atoms, and its marks are the means around their 10% and 90% points. Its count includes its share of the bonds, so a formally empty shell has one too.", "In our tests against measurement (in arXiv:1505.05245 and arXiv:2007.11150), r²SCAN put the d states of Zn and Cd 1.6 to 3.2 eV too high.", "Energies are from the Fermi level, and states are counted down to −12 eV, or −17 for Ti 3d and Zn 3d. A shell may have gaps between its marks, so its centre is a mean and needn't be a level. Weight in a distant band can pull a mark far out, and the centre too.", "Densities of states are of both spins, and are converged to about 5%, except beside narrow peaks and in dips. Those at the Fermi level are averaged over about 0.1 eV, so beside a steep edge they take in its tail.", "The rest of the states lies in shells that aren't named, such as most elements' outer s, or in no orbital, as between the atoms. Most metals' empty p shells aren't projected on, so their neighbours' counts and shares take in part of that weight.", "The remaining notes are on the crystal's structure and ground state.", "r²SCAN can give a metal moments that are too large, or that the real one lacks, and can choose the wrong order."], "caution": "The crystal's structure or ground state is in some doubt; see the notes after the results.", "structure": {"cell": {"a": 3.547, "c": 14.132}, "sites": [["Ti", "1a", 0, 0, 0], ["Ni", "1c", 0.5, 0.5, 0], ["Ni", "1d", 0.5, 0.5, 0.5], ["Ni", "2h", 0.5, 0.5, 0.2509], ["Ni", "4i", 0, 0.5, 0.1267], ["Ni", "4i", 0, 0.5, 0.3755], ["Zn", "1b", 0, 0, 0.5], ["Zn", "2g", 0, 0, 0.2522]], "relaxed_in": "r²SCAN", "starting_structure": "a calculated one from the Alexandria database"}, "values": {"filled_shells": {"Ti 3d": {"electrons_per_atom": 3.0, "centre_eV": -2.7, "lower_mark_eV": -4.5, "upper_mark_eV": -0.7}, "Ni 3d": {"electrons_per_atom": 8.9, "centre_eV": -1.95, "lower_mark_eV": -3.7, "upper_mark_eV": -0.6}, "Zn 3d": {"electrons_per_atom": 10.0, "centre_eV": -7.24, "lower_mark_eV": -7.5, "upper_mark_eV": -6.5}}, "states_at_the_fermi_level_per_eV_per_atom": 0.64, "mean_states_per_eV_per_atom_in_ranges_from_the_fermi_level": {"−1.5 to 0 eV": 1.93, "−0.3 to 0 eV": 0.73, "0 to 0.3 eV": 0.62, "0 to 1.5 eV": 0.5}, "shares_at_the_fermi_level_percent": {"Ni 3d": 78, "Ti 3d": 4, "Zn 3d": 1, "the rest": 17}, "states_at_the_fermi_level_per_eV_per_atom_of_its_element": {"Ti 3d": 0.36, "Ni 3d": 0.67, "Zn 3d": 0.022}}, "ground_state": {"method": "r²SCAN", "program": "our DFT code", "energy_above_hull_meV_per_atom": 11, "magnetic_order": "ferromagnetic", "kind_of_order_is_decided_in_this_method": false}, "notes_on_the_results": {"notes": ["Within 1.5 eV of the Fermi level the density of states, per eV and atom and averaged over about 0.1 eV, is highest (2.84) at −1.30 eV. Within 1.5 eV of the Fermi level it is lowest (0.28) at +0.75 eV.", "The remaining notes are on the crystal's structure and ground state.", "The magnetic order is undecided, since the lowest states are too close to rank with confidence."]}, "run_times": {"this_property": ["Our DFT code, r²SCAN single point with density of states (16 atoms, 300 k-points, 1,805-point k-mesh for the density of states, spin-polarised): 64 s on 16 vCPUs (AMD EPYC)."]}}